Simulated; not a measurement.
{"formula": "YNiZn2", "space_group": "Cmcm", "property": "plasma frequency and Fermi velocity", "method": {"name": "r²SCAN", "program": "The DFT code and BoltzTraP2 26.3.1", "known_error": "In our tests on 28 metals, its plasma frequencies missed the measured ones by 13% in the median and were mostly too high, most of all in the magnets Fe and FeSn, at 1.7 and 2.6 times the measured."}, "notes": ["BoltzTraP2 interpolated the bands from 651 irreducible k-points. The sums over the Fermi surface are at 300 K, without spin–orbit coupling. The plasma frequency is Drude's, unscreened. All electrons are taken to have one mean free path λ, which isn't calculated. Correlations that make electrons heavier are left out."], "caution": "The crystal's structure or ground state is in some doubt; see the notes after the results.", "values": {"plasma_frequency_eV": 5.46, "rms_fermi_velocity_1e5_m_per_s": 5.82, "resistivity_times_mean_free_path_1e-16_ohm_m2": 9.91, "lowest_plasma_frequency_eV": 3.79, "highest_plasma_frequency_eV": 6.42, "resistivity_times_mean_free_path_along_best_axis_1e-16_ohm_m2": 7.17, "resistivity_times_mean_free_path_along_worst_axis_1e-16_ohm_m2": 21.0}, "structure": {"cell": {"a": 3.768, "b": 18.362, "c": 4.03}, "sites": [["Y", "4c", 0, 0.1127, 0.25], ["Ni", "4c", 0, 0.3319, 0.25], ["Zn", "4c", 0, 0.4625, 0.25], ["Zn", "4c", 0, 0.7483, 0.25]], "relaxed_in": "r²SCAN", "starting_structure": "a calculated one from the Alexandria database"}, "ground_state": {"method": "r²SCAN", "program": "dft", "energy_above_hull_meV_per_atom": 36, "magnetic_order": "none"}, "notes_on_the_results": {"notes": ["The plasma frequency is 6.42 eV along c, 5.81 along a and 3.79 along b, with a root mean square of 5.46. On their own k-mesh, these sums have 0.59 states per eV and atom at the Fermi level.", "The resistivity times λ is 7.17 × 10⁻¹⁶ Ω m² along c, 8.64 along a and 21.0 along b, with a harmonic mean of 9.91.", "The remaining notes are on the crystal's structure and ground state.", "Another structure of this formula, one from OQMD in space group Cmcm too but with its atoms arranged differently, lies 32 meV per atom below the crystal."]}, "run_times": {"this_property": ["r²SCAN single point with band energies (8 atoms, 384 k-points, bands at 108 k-points): 36 s on 4 vCPUs (Intel Xeon).", "r²SCAN single point with band energies, 4 runs (8 atoms, 384 k-points): from 8 s (bands at 258 k-points) to 21 s (bands at 651 k-points) on 16 vCPUs, summing to 47 s.", "BoltzTraP2, band interpolation and Boltzmann transport, 3 runs (8 atoms, 8 bands): from 7 s (108 irreducible k-points) to 10 s (651 irreducible k-points) on 4 vCPUs (AMD EPYC), summing to 24 s.", "Together these used 17 vCPU-minutes."]}}